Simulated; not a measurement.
{"formula": "Rb2NpF7", "space_group": "C2/c", "property": "relaxed structure and formation energy", "method": {"name": "r²SCAN", "program": "dft", "known_error": "On compounds of Pa to Cm in our tests, with or without rVV10, it missed over 50 measured formation enthalpies by 0.07 to 0.08 eV per atom and 147 volumes by 2.2% on average."}, "notes": ["The values with spin–orbit coupling rest on a further run, with no atom moved and the spins started along c. All the others leave it out. With Pa to Cm we haven't tested the coupling's effect on the formation energy against measurement, and it can differ much between functionals and between programs.", "The hull is built from a list of measured and predicted phases of these elements, in the same method. Most of those were relaxed by a learned potential and then loosely by DFT, which in a few left the potential's cell as it was.", "In our tests the cohesive energies of Th to Cm missed by up to 1 eV per atom.", "A label such as F1 counts that element's sites, in the structure's order.", "The formation energy is relative to bcc Rb, α-Np and F₂ molecules.", "Our list of phases has no other structure of this formula, so none was compared.", "A partly filled 5f shell has several states in r²SCAN, and a calculation can end in one that is up to 0.1 eV per atom above the lowest, with another gap and another ranking of the magnetic orders.", "The moments on neptunium are the spins alone, without the orbital moment, which opposes the spin and is usually as large or larger. The real moments on neptunium, and their order, may be quite different, or they may vanish.", "Neptunium has no stable isotope, so this crystal is radioactive.", "With spin–orbit coupling a gap in r²SCAN is usually too narrow, so it needn't be nearer the real one than the gap without.", "r²SCAN can choose the wrong magnetic order, or give one to a crystal that really has none."], "caution": "Some of these results are doubtful; see the notes after them.", "values": {"formation_energy_eV_per_atom": -3.465, "energy_above_hull_meV_per_atom": 0, "cohesive_energy_eV_per_atom": 4.67, "band_gap_eV": 0.94, "gap_is_direct": true, "least_direct_gap_eV": 0.94, "density_g_per_cm3": 5.53, "volume_Å3_per_atom": 16.25, "magnetic_order": "ferromagnetic", "kind_of_order_is_decided_in_this_method": false, "net_moment_μB_per_formula_unit": 2.0, "formation_energy_with_spin_orbit_eV_per_atom": -3.481, "band_gap_with_spin_orbit_eV": 0.84, "dimensions_of_bonding": 3, "is_polar": false, "nearest_neighbours_Å": {"Np–F": 2.13, "Rb–F": 2.79}, "neighbours": {"Rb": "10 F at 2.79 to 3.31 Å [3 more F at 3.91 to 3.94 Å]", "Np": "9 F at 2.13 to 2.50 Å", "F1": "1 Np at 2.21 Å and 4 Rb (2 at 2.79 and 2 at 3.31 Å)", "F2": "2 Np at 2.24 and 2.50 Å (118° apart) and 2 Rb at 2.81 and 3.12 Å", "F3": "1 Np at 2.15 Å and 3 Rb (1 at 2.92, 1 at 2.98 and 1 at 3.03 Å)", "F4": "1 Np at 2.13 Å and 3 Rb (1 at 2.82, 1 at 2.88 and 1 at 2.92 Å)"}, "lowest_mixture_of_other_formulas": [{"formula": "Rb3NpF8", "space_group": "I4/mmm", "share_of_atoms": 0.6, "formation_energy_eV_per_atom": -3.388, "structure_is_from": "Alexandria"}, {"formula": "RbNpF6", "space_group": "R-3", "share_of_atoms": 0.4, "formation_energy_eV_per_atom": -3.54, "structure_is_from": "Alexandria"}], "energy_above_that_mixture_meV_per_atom": -16}, "structure": {"cell": {"a": 14.014, "b": 6.954, "c": 8.085, "beta": 124.42}, "sites": [["Rb", "8f", 0.1717, 0.0098, 0.1152], ["Np", "4e", 0, 0.4728, 0.25], ["F", "4e", 0, 0.1554, 0.25], ["F", "8f", 0.0745, 0.373, 0.0815], ["F", "8f", 0.1104, 0.2911, 0.7907], ["F", "8f", 0.1702, 0.3804, 0.4812]], "relaxed_in": "r²SCAN", "before_relaxation": {"source": "a calculated one from the Alexandria database", "space_group": "C2/c", "cell": {"a": 14.187, "b": 7.063, "c": 8.41, "beta": 124.83}, "sites": [["Rb", "8f", 0.1721, 0.0124, 0.1106], ["Np", "4e", 0, 0.4622, 0.25], ["F", "4e", 0, 0.1485, 0.25], ["F", "8f", 0.074, 0.3707, 0.0923], ["F", "8f", 0.1095, 0.2992, 0.794], ["F", "8f", 0.1685, 0.3804, 0.4885]]}}, "notes_on_the_results": {"notes": ["DFT reaches this structure both by itself and after a learned potential has taken the relaxation's first steps. No distortion of lower symmetry was looked for, except any that an order of spins or orbitals brings, so the crystal may be unstable against one.", "The lowest orders that were compared lie within 1 meV per magnetic atom of each other, so in this method the crystal would order only below about 10 K, if at all, unless other pairs of spins couple more strongly.", "Through its 9 F, Np shares edges with 2 Np. That count leaves out Rb.", "The magnetic order is undecided, since the lowest states are too close to rank with confidence.", "The band gap is direct, at the zone-boundary point k = (0.5, 0.5, 0). Both edges of the gap belong to the majority spin. The valence bands are as high at the zone-boundary point k = (1, 0, 0), to within 0.01 eV. r²SCAN puts the filled 5f levels of neptunium too high and the empty ones too low, so the real gap may be much wider than r²SCAN's, as it was by 1.5 to 2 eV in our tests of three dioxides. Here k is in the reciprocal axes of the conventional cell."]}, "run_times": {"relaxation_and_ground_state": ["The learned potential PET-OMat, first guess at the structure, which DFT may not use (20 atoms): 14 s on 4 vCPUs (Intel Xeon).", "r²SCAN single point, 5 runs (20 atoms): from 20 s (36 k-points, light settings) to 80 s (24 k-points, spin-polarised) on 4 vCPUs (Intel Xeon), summing to 4.3 min.", "r²SCAN single point, 23 runs (spin-polarised): from 16 s (20 atoms, 48 k-points, light settings) to 5.8 min (40 atoms, 18 k-points, light settings) on 16 vCPUs (Intel Xeon), summing to 28 min.", "r²SCAN relaxation, 4 runs (20 atoms, spin-polarised): from 54 s (72 k-points, 2 steps) to 7.0 min (24 k-points, 25 steps) on 16 vCPUs (Intel Xeon), summing to 11 min.", "r²SCAN single point with band energies, 3 runs (20 atoms, spin-polarised): from 23 s (36 k-points, bands at 14 k-points) to 3.6 min (128 k-points, bands at 112 k-points) on 16 vCPUs (Intel Xeon), summing to 5.4 min.", "r²SCAN+SOC single point with band energies, 2 runs (20 atoms, 36 k-points): 3.1 min (bands at 14 k-points) and 20 min (with a search for the band edges over many further k-points) on 16 vCPUs (Intel Xeon).", "Together these used 18 vCPU-hours."]}}